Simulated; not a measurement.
{"material": "amorphous SiO₂/largely crystalline HfO₂ with an oxide layer of 50% La and 50% U", "family": "dipole layers between amorphous silica and largely crystalline hafnia", "design": {"dopant": "U", "codopant": "La", "share": 50}, "added_cations_1e14_per_cm2": {"La": 3.63, "U": 3.63}, "method": "Learned potentials made this structure. NEP89 quenched the two films, and PET-MAD relaxed them, and then, with every mass set to 25 u, melted the middle of the stack at 5000 K, held it at 3200 K for 4.5 ps, cooled it to 1400 K in 9 ps and then to 100 K, and relaxed it. r²SCAN at 500 eV (PAW, Γ point, dipole correction) then relaxed it for up to 12 steps, towards 0.12 eV/Å. Atoms tagged 0 stayed where the potentials put them, and those tagged 2 moved as one body. The undoped stacks' and crystalline oxides' values were calculated beforehand in the DFT code, with the same PAW files. A threshold shift is the vacuum step of a blank, which is the same stack with a layer of HfO₂, less this stack's.", "check_against_measurements": "This method missed its check: for six elements, differences between mean shifts were 0.32 V off, where 0.25 was allowed and predicting no change gives 0.44. That supports a large change's direction, and not its size. The other quantities are unchecked. No measured shift was compared for U.", "limits": "There is no silicon channel, gate metal or fixed charge, and the layer was put at the interface by hand. The potentials have no explicit long-range electrostatics. PET-MAD's energies favour large dipoles more than r²SCAN's do, so it probably exaggerates differences between layers. The slab's free faces can set its gap. The melt's height is fixed by an assumed volume for each oxide, which the added thickness mostly repeats.", "note": "This is one small glass. Its step scatters from glass to glass by 0.6 to 1.2 V, depending on the layer, so only the mean of many is a prediction. A state's shares are as the DFT code divides it among the atoms, and another division would give other shares.", "zero_of_the_shifts": "The blank only adds HfO₂ to HfO₂, which should shift nothing, yet its vacuum step lies 0.26 ± 0.05 V from that of the stack with no layer, for an unknown cause. So the zero of these shifts is unsure by about that much, and those from the blank were mostly more negative than the measured ones.", "threshold_shift_of_all_cells_V": {"mean": -0.339, "standard_error": 0.064, "cells": 125, "mean_from_the_stack_with_no_layer": -0.081}, "r2SCAN": {"vacuum_step_hafnia_less_silica_eV": -0.67, "slab_gap_eV": 1.558, "highest_filled_state_shares": {"O": 0.95, "Si": 0.0, "Hf": 0.05, "La": 0.0, "U": 0.0}, "lowest_empty_state_shares": {"O": 0.09, "Si": 0.0, "Hf": 0.0, "La": 0.0, "U": 0.9}, "threshold_shift_V": -0.104, "largest_force_left_eV_per_angstrom": 0.187, "dopants": {"La": {"effective_coordination_number": 5.03, "oxygen_bond_angstrom": 2.408, "share_of_its_oxygens_on_Si": 0.58, "share_of_its_oxygens_on_Hf": 0.26}, "U": {"effective_coordination_number": 3.62, "oxygen_bond_angstrom": 1.963, "share_of_its_oxygens_on_Si": 0.27, "share_of_its_oxygens_on_Hf": 0.33}}, "Si_O_Si_bridges": 38, "oxygens_on_one_Si": 20, "O_O_bonds": 0}, "structure_from_the_learned_potentials": {"cell_angstrom": [10.5, 10.5, 30.0], "elements": "O O O O O O Si O O O O Si O Si O O O O O O Si Si O O O Si O O Si Si O O Si O O O Si Si O O O Si O Si O Si O O O O O Si Si Si O O Si Si O Si O Si O Si O O O Si O O O Si O O O Hf O O O Hf Hf Hf O O O Hf Hf O O O O O O O O O O O Hf O O Hf O Hf O Hf O O Hf Hf O O Hf O O Hf Hf Hf O O O O O Hf Hf Hf O O O O O O Hf O O O Hf Hf O O Hf Hf O O La O La O O O U O O O O O O La U O O U O O O O O La O U", "tags": "10001101011011010100010001101011110100110100101110011000110110110010001012112222121121221212222111111221211221212112211222212111121221121112221211111111111111111111111111", "positions_angstrom": [[7.122, 5.792, 17.394], [0.661, 9.747, 8.166], [6.392, 0.08, 5.901], [7.056, 6.276, 7.79], [9.743, 1.782, 11.373], [6.454, 4.716, 9.696], [3.548, 4.322, 8.412], [6.776, 7.536, 13.377], [1.014, 5.761, 5.543], [1.545, 2.937, 11.802], [10.183, 6.587, 16.1], [2.032, 4.522, 5.842], [5.277, 6.534, 11.432], [7.127, 9.156, 9.905], [0.21, 8.219, 6.048], [8.377, 2.223, 9.384], [8.786, 9.761, 6.89], [3.842, 5.299, 9.66], [6.623, 9.384, 8.315], [3.448, 2.837, 9.06], [7.683, 5.137, 8.721], [5.646, 7.877, 12.282], [4.848, 4.446, 7.443], [6.923, 8.059, 5.965], [3.56, 4.6, 5.19], [10.409, 5.595, 9.446], [9.229, 3.931, 12.888], [0.083, 6.417, 7.954], [1.464, 10.455, 9.375], [8.781, 2.547, 7.915], [8.543, 2.257, 14.952], [1.218, 5.116, 17.548], [0.487, 7.687, 15.147], [5.866, 9.046, 11.029], [0.452, 0.403, 5.787], [0.3, 3.987, 9.736], [10.4, 6.648, 6.344], [6.131, 1.59, 6.468], [0.573, 6.43, 10.656], [0.2, 7.364, 13.577], [1.228, 3.154, 5.393], [0.016, 5.007, 16.441], [7.602, 1.926, 7.027], [0.953, 1.858, 6.354], [1.433, 9.652, 10.758], [5.069, 4.354, 5.836], [8.825, 5.594, 9.75], [8.089, 10.402, 10.416], [4.996, 3.884, 11.598], [2.431, 1.623, 6.963], [10.278, 2.245, 7.408], [0.518, 2.59, 10.647], [8.28, 1.467, 10.776], [3.51, 1.493, 8.155], [5.62, 2.829, 5.516], [5.017, 1.381, 7.621], [8.162, 3.607, 14.02], [5.798, 2.706, 12.375], [8.871, 6.285, 5.858], [5.18, 5.143, 10.618], [0.99, 1.476, 9.562], [7.275, 6.494, 6.199], [6.614, 3.374, 13.579], [4.805, 2.345, 16.882], [2.263, 4.556, 7.454], [8.531, 4.134, 7.783], [8.113, 7.957, 10.178], [10.399, 9.663, 6.72], [6.222, 5.468, 5.444], [3.064, 0.186, 8.964], [4.572, 0.722, 16.67], [7.186, 9.444, 6.78], [9.018, 9.857, 13.216], [4.107, 10.349, 24.798], [2.179, 1.176, 19.094], [9.341, 8.008, 20.57], [9.343, 2.703, 22.796], [7.603, 7.909, 24.752], [7.609, 10.352, 24.801], [5.854, 3.95, 24.38], [7.82, 0.094, 19.294], [7.606, 1.292, 23.276], [9.028, 9.038, 18.802], [5.002, 8.123, 16.156], [4.104, 2.656, 24.748], [3.944, 0.259, 18.698], [4.109, 6.537, 23.275], [9.356, 0.173, 22.987], [5.626, 4.564, 19.858], [4.104, 5.1, 24.806], [0.62, 9.177, 20.279], [2.349, 2.696, 22.795], [0.609, 5.096, 24.81], [9.351, 7.95, 22.795], [5.858, 0.174, 22.983], [2.731, 10.351, 14.398], [0.422, 3.764, 20.244], [7.065, 1.957, 18.679], [2.253, 2.532, 20.586], [7.572, 1.427, 21.093], [2.141, 7.518, 15.417], [5.859, 9.202, 24.373], [5.852, 2.7, 22.792], [4.12, 5.851, 19.427], [7.604, 5.101, 24.81], [8.073, 2.531, 16.965], [2.346, 6.987, 19.212], [0.599, 2.654, 24.751], [9.353, 3.951, 24.385], [5.764, 8.47, 20.675], [5.858, 5.421, 22.991], [2.782, 4.438, 19.991], [7.606, 6.54, 23.28], [8.421, 0.457, 16.932], [4.103, 6.915, 21.186], [2.36, 9.199, 24.373], [0.61, 6.534, 23.278], [9.406, 2.532, 20.671], [3.653, 3.2, 16.134], [2.365, 7.946, 22.788], [7.599, 2.658, 24.753], [4.113, 7.907, 24.746], [9.357, 5.424, 22.998], [2.27, 8.221, 20.772], [4.106, 1.288, 23.273], [0.864, 5.525, 19.48], [0.636, 6.75, 21.195], [4.595, 2.315, 18.542], [0.636, 1.489, 21.272], [0.614, 7.905, 24.745], [0.878, 4.491, 15.166], [2.358, 5.418, 22.988], [9.357, 9.203, 24.378], [4.721, 1.57, 12.728], [6.578, 10.352, 14.792], [0.607, 10.346, 24.804], [7.44, 5.675, 19.378], [5.979, 2.646, 20.264], [5.292, 5.573, 15.072], [2.354, 0.17, 22.984], [0.605, 1.286, 23.278], [2.355, 3.95, 24.381], [4.179, 1.764, 21.014], [5.859, 7.949, 22.788], [0.74, 4.905, 12.772], [2.838, 9.563, 17.47], [9.943, 8.381, 11.486], [4.392, 8.608, 13.092], [7.658, 9.282, 20.89], [5.796, 7.128, 19.236], [6.852, 6.586, 15.489], [6.23, 2.926, 16.424], [6.959, 1.967, 11.498], [7.944, 8.101, 15.836], [10.476, 9.193, 15.639], [2.987, 5.074, 13.85], [3.861, 5.647, 17.379], [0.465, 10.14, 18.073], [8.421, 10.177, 14.98], [3.829, 9.411, 20.374], [9.418, 4.016, 17.12], [3.78, 9.292, 15.46], [8.006, 3.911, 20.179], [9.453, 6.337, 19.286], [9.552, 1.301, 19.103], [5.87, 10.039, 19.175], [8.108, 4.944, 14.953], [3.549, 10.474, 11.945], [7.61, 6.774, 21.112], [3.129, 5.207, 15.675]]}, "structure_after_r2SCAN": {"cell_angstrom": [10.5, 10.5, 30.0], "elements": "O O O O O O Si O O O O Si O Si O O O O O O Si Si O O O Si O O Si Si O O Si O O O Si Si O O O Si O Si O Si O O O O O Si Si Si O O Si Si O Si O Si O Si O O O Si O O O Si O O O Hf O O O Hf Hf Hf O O O Hf Hf O O O O O O O O O O O Hf O O Hf O Hf O Hf O O Hf Hf O O Hf O O Hf Hf Hf O O O O O Hf Hf Hf O O O O O O Hf O O O Hf Hf O O Hf Hf O O La O La O O O U O O O O O O La U O O U O O O O O La O U", "tags": "10001101011011010100010001101011110100110100101110011000110110110010001012112222121121221212222111111221211221212112211222212111121221121112221211111111111111111111111111", "positions_angstrom": [[7.649, 5.908, 17.05], [0.661, 9.747, 8.166], [6.392, 0.08, 5.901], [7.056, 6.276, 7.79], [9.654, 1.878, 11.468], [6.447, 4.789, 9.712], [3.548, 4.322, 8.412], [6.891, 7.67, 13.191], [1.014, 5.761, 5.543], [1.677, 2.638, 11.796], [10.559, 6.875, 15.765], [2.032, 4.522, 5.842], [5.217, 6.662, 11.412], [7.239, 9.143, 9.829], [0.21, 8.219, 6.048], [8.455, 2.271, 9.406], [8.786, 9.761, 6.89], [3.816, 5.307, 9.674], [6.623, 9.384, 8.315], [3.448, 2.837, 9.06], [7.683, 5.137, 8.721], [5.669, 8.066, 12.184], [4.848, 4.446, 7.443], [6.923, 8.059, 5.965], [3.56, 4.6, 5.19], [10.431, 5.592, 9.429], [9.789, 4.314, 12.58], [0.083, 6.417, 7.954], [1.466, 10.471, 9.372], [8.781, 2.547, 7.915], [9.02, 2.436, 14.476], [1.819, 5.613, 17.137], [0.877, 7.995, 14.861], [6.024, 9.082, 10.927], [0.452, 0.403, 5.787], [0.446, 4.022, 9.876], [10.4, 6.648, 6.344], [6.131, 1.59, 6.468], [0.674, 6.503, 10.526], [0.659, 7.575, 13.309], [1.228, 3.154, 5.393], [0.554, 5.351, 16.113], [7.602, 1.926, 7.027], [0.953, 1.858, 6.354], [1.45, 9.746, 10.795], [5.069, 4.354, 5.836], [8.861, 5.521, 9.757], [8.253, 10.38, 10.311], [5.017, 3.962, 11.594], [2.431, 1.623, 6.963], [10.278, 2.245, 7.408], [0.478, 2.567, 10.71], [8.264, 1.434, 10.74], [3.51, 1.493, 8.155], [5.62, 2.829, 5.516], [5.017, 1.381, 7.621], [8.664, 3.802, 13.586], [5.968, 2.819, 12.284], [8.871, 6.285, 5.858], [5.182, 5.25, 10.625], [0.89, 1.467, 9.577], [7.275, 6.494, 6.199], [7.17, 3.625, 12.978], [5.199, 2.747, 16.459], [2.263, 4.556, 7.454], [8.531, 4.134, 7.783], [8.242, 7.939, 9.992], [10.399, 9.663, 6.72], [6.222, 5.468, 5.444], [3.064, 0.186, 8.964], [4.926, 1.128, 16.32], [7.186, 9.444, 6.78], [9.106, 9.928, 13.044], [4.741, 10.923, 24.38], [2.778, 1.706, 18.699], [9.965, 8.573, 20.13], [9.977, 3.276, 22.379], [8.237, 8.483, 24.335], [8.243, 10.926, 24.383], [6.488, 4.524, 23.963], [8.438, 0.664, 18.84], [8.24, 1.865, 22.858], [9.647, 9.573, 18.354], [5.39, 8.308, 15.785], [4.738, 3.23, 24.33], [4.546, 0.77, 18.408], [4.743, 7.11, 22.857], [9.99, 0.746, 22.569], [6.228, 5.089, 19.527], [4.737, 5.673, 24.388], [1.255, 9.706, 19.849], [2.983, 3.27, 22.378], [1.243, 5.67, 24.393], [9.985, 8.524, 22.377], [6.492, 0.747, 22.566], [2.903, 10.698, 14.468], [1.03, 4.272, 19.752], [7.746, 2.643, 18.249], [2.864, 3.084, 20.183], [8.183, 1.964, 20.663], [2.513, 7.908, 15.235], [6.492, 9.775, 23.955], [6.486, 3.273, 22.375], [4.758, 6.368, 19.06], [8.238, 5.675, 24.392], [8.455, 3.165, 16.403], [2.983, 7.489, 18.801], [1.233, 3.228, 24.333], [9.987, 4.525, 23.967], [6.441, 8.987, 20.254], [6.492, 5.994, 22.573], [3.382, 4.993, 19.626], [8.24, 7.113, 22.863], [8.862, 1.013, 16.617], [4.747, 7.46, 20.772], [2.994, 9.772, 23.956], [1.244, 7.107, 22.86], [10.023, 3.065, 20.264], [3.99, 3.621, 15.812], [2.999, 8.519, 22.371], [8.232, 3.232, 24.336], [4.747, 8.481, 24.328], [9.991, 5.998, 22.58], [2.908, 8.747, 20.348], [4.74, 1.861, 22.855], [1.488, 6.063, 19.096], [1.267, 7.294, 20.772], [5.21, 2.792, 18.125], [1.264, 2.058, 20.868], [1.248, 8.478, 24.327], [1.401, 4.836, 14.82], [2.991, 5.992, 22.57], [9.991, 9.776, 23.96], [4.88, 1.858, 12.984], [6.947, 10.607, 14.673], [1.241, 10.919, 24.386], [8.072, 6.154, 19.039], [6.611, 3.183, 19.879], [5.774, 5.699, 14.774], [2.988, 0.744, 22.567], [1.239, 1.86, 22.86], [2.989, 4.524, 23.963], [4.795, 2.28, 20.587], [6.492, 8.522, 22.371], [1.355, 5.139, 12.424], [3.443, 9.888, 17.273], [10.002, 8.422, 11.37], [4.529, 8.937, 13.029], [8.312, 9.839, 20.446], [6.446, 7.64, 18.792], [7.261, 6.769, 15.192], [6.58, 3.214, 15.831], [6.804, 1.795, 11.299], [8.284, 8.312, 15.542], [10.809, 9.502, 15.286], [3.447, 5.66, 13.555], [4.462, 6.026, 17.042], [1.08, 10.726, 17.688], [8.795, 10.484, 14.814], [4.484, 9.936, 20.047], [10.068, 4.316, 16.839], [4.19, 9.605, 15.254], [8.593, 4.477, 19.96], [10.057, 6.857, 18.887], [10.199, 1.74, 18.792], [6.489, 10.597, 18.772], [8.494, 4.913, 14.78], [3.212, 11.251, 12.114], [8.202, 7.359, 20.697], [3.573, 5.653, 15.403]]}, "run_times": ["melt and quench of 2 cells with the learned potential PET-MAD, 64 runs (170 atoms): 2,102 to 7,234 s each on 4 vCPUs (AMD EPYC, Intel Xeon).", "r²SCAN relaxation, 128 runs (170 atoms): 391 to 4,549 s each on 16 vCPUs (AMD EPYC, Intel Xeon).", "HSE06 single point, 4 runs (170 atoms): 601 to 2,364 s each on 16 vCPUs (AMD EPYC, Intel Xeon)."]}